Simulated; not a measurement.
{"series": "Permittivity and gap: perovskite KMO₃, as a (001) film at −2% biaxial strain", "what_changes": "M", "about": "These values are gathered from the members' own records, and the series may have further members that aren't given here. A pair of members is compared in the methods that have both. The methods disagree on it if two put it in opposite orders, each by more than any stated margin, and it's otherwise too close to tell if one is within that margin. Signs are counted likewise. A percentage is null where the mean size is within the margin. Agreement between methods doesn't show that they're right.", "quantities": [{"quantity": "1000 over the static permittivity normal to the film", "methods_and_checks": [{"for": ["Nb"], "about": "DFT in VASP at 0 K, in small ordered cells, from structures that the learned potential PET-MAD proposed. Each functional has its own relaxations. A ferroelectric cell's permittivity is that of one frozen domain. So a dopant or strain that makes it more polar can lower it here, and yet raise it at room temperature, by bringing the Curie point nearer. No such permittivity has a check against measurements. Of the checks against measurements that bear on such cells, r²SCAN+rVV10 passed 2 and missed 3, as the members' records say."}, {"for": ["Ta"], "about": "DFT in VASP at 0 K, in small ordered cells, from structures that the learned potential PET-MAD proposed. Each functional has its own relaxations. A ferroelectric cell's permittivity is that of one frozen domain. So a dopant or strain that makes it more polar can lower it here, and yet raise it at room temperature, by bringing the Curie point nearer. No such permittivity has a check against measurements. Of the checks against measurements that bear on such cells, r²SCAN+rVV10 passed 2 and missed 3, as the members' records say. "}]}, {"quantity": "1000 over the mean static permittivity", "methods_and_checks": [{"for": ["Nb"], "about": "DFT in VASP at 0 K, in small ordered cells, from structures that the learned potential PET-MAD proposed. Each functional has its own relaxations. A ferroelectric cell's permittivity is that of one frozen domain. So a dopant or strain that makes it more polar can lower it here, and yet raise it at room temperature, by bringing the Curie point nearer. No such permittivity has a check against measurements. Of the checks against measurements that bear on such cells, r²SCAN+rVV10 passed 2 and missed 3, as the members' records say."}, {"for": ["Ta"], "about": "DFT in VASP at 0 K, in small ordered cells, from structures that the learned potential PET-MAD proposed. Each functional has its own relaxations. A ferroelectric cell's permittivity is that of one frozen domain. So a dopant or strain that makes it more polar can lower it here, and yet raise it at room temperature, by bringing the Curie point nearer. No such permittivity has a check against measurements. Of the checks against measurements that bear on such cells, r²SCAN+rVV10 passed 2 and missed 3, as the members' records say. "}]}, {"quantity": "the permittivity between fields of ±1 MV/cm normal to the film", "methods_and_checks": ["DFT in VASP at 0 K, in small ordered cells, from structures that the learned potential PET-MAD proposed. Each functional has its own relaxations. Of the checks against measurements that bear on such cells, r²SCAN+rVV10 passed none and missed 1, as the members' records say."]}, {"quantity": "the gap, in eV", "methods_and_checks": ["DFT in VASP at 0 K, in small ordered cells, from structures that the learned potential PET-MAD proposed. Each functional has its own relaxations, but for the hybrids and any G₀W₀, which are on the r²SCAN+rVV10 structures. Of the checks against measurements that bear on such cells, HSE06 passed 1 and missed none, as the members' records say."], "agreement": {"margin": 0.02, "all methods": {"on_each_pair's_order": {"agree": 1, "disagree": 0}}, "PBEsol against r²SCAN+rVV10": {"on_each_pair's_order": {"agree": 1, "disagree": 0}, "mean_difference": -0.48, "mean_absolute_difference_as_percent_of_the_mean_size": 19.9}, "LDA against r²SCAN+rVV10": {"on_each_pair's_order": {"agree": 1, "disagree": 0}, "mean_difference": -0.48, "mean_absolute_difference_as_percent_of_the_mean_size": 19.9}, "HSE06 against r²SCAN+rVV10": {"on_each_pair's_order": {"agree": 1, "disagree": 0}, "mean_difference": 0.96, "mean_absolute_difference_as_percent_of_the_mean_size": 39.8}, "dielectric-dependent hybrid against r²SCAN+rVV10": {"on_each_pair's_order": {"agree": 1, "disagree": 0}, "mean_difference": 1.18, "mean_absolute_difference_as_percent_of_the_mean_size": 49.0}}}]}